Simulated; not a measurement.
{"material": "amorphous SiO₂/largely crystalline HfO₂ with an oxide layer of 50% B and 50% Sr", "family": "dipole layers between amorphous silica and largely crystalline hafnia", "design": {"dopant": "B", "codopant": "Sr", "share": 50}, "added_cations_1e14_per_cm2": {"B": 3.63, "Sr": 3.63}, "method": "Learned potentials made this structure. NEP89 quenched the two films, and PET-MAD relaxed them, and then, with every mass set to 25 u, melted the middle of the stack at 5000 K, held it at 3200 K for 4.5 ps, cooled it to 1400 K in 9 ps and then to 100 K, and relaxed it. r²SCAN at 500 eV (PAW, Γ point, dipole correction) then relaxed it for up to 12 steps, towards 0.12 eV/Å. Atoms tagged 0 stayed where the potentials put them, and those tagged 2 moved as one body. The undoped stacks' and crystalline oxides' values were calculated beforehand in the DFT code, with the same PAW files. A threshold shift is the vacuum step of a blank, which is the same stack with a layer of HfO₂, less this stack's.", "check_against_measurements": "This method missed its check: for six elements, differences between mean shifts were 0.32 V off, where 0.25 was allowed and predicting no change gives 0.44. That supports a large change's direction, and not its size. The other quantities are unchecked. No measured shift was compared for B. Measured with Sr alone, in other stacks: the most negative of five caps of unknown dose (Kirsch et al., Applied Physics Letters, 2008), whose shifts were 0.25 to 0.6 V in size (Sivasubramani et al., VLSI Symposium 2007).", "limits": "There is no silicon channel, gate metal or fixed charge, and the layer was put at the interface by hand. The potentials have no explicit long-range electrostatics. PET-MAD's energies favour large dipoles more than r²SCAN's do, so it probably exaggerates differences between layers. The slab's free faces can set its gap. The melt's height is fixed by an assumed volume for each oxide, which the added thickness mostly repeats.", "note": "This is one small glass. Its step scatters from glass to glass by 0.6 to 1.2 V, depending on the layer, so only the mean of many is a prediction. A state's shares are as the DFT code divides it among the atoms, and another division would give other shares.", "zero_of_the_shifts": "The blank only adds HfO₂ to HfO₂, which should shift nothing, yet its vacuum step lies 0.26 ± 0.05 V from that of the stack with no layer, for an unknown cause. So the zero of these shifts is unsure by about that much, and those from the blank were mostly more negative than the measured ones.", "threshold_shift_of_all_cells_V": {"mean": -0.779, "standard_error": 0.09, "cells": 127, "mean_from_the_stack_with_no_layer": -0.516}, "r2SCAN": {"vacuum_step_hafnia_less_silica_eV": -0.307, "slab_gap_eV": 4.129, "highest_filled_state_shares": {"O": 0.96, "Si": 0.0, "Hf": 0.04, "Sr": 0.0, "B": 0.0}, "lowest_empty_state_shares": {"O": 0.39, "Si": 0.0, "Hf": 0.61, "Sr": 0.0, "B": 0.0}, "threshold_shift_V": -1.55, "largest_force_left_eV_per_angstrom": 0.818, "dopants": {"B": {"effective_coordination_number": 2.96, "oxygen_bond_angstrom": 1.38, "share_of_its_oxygens_on_Si": 0.18, "share_of_its_oxygens_on_Hf": 0.64}, "Sr": {"effective_coordination_number": 5.92, "oxygen_bond_angstrom": 2.576, "share_of_its_oxygens_on_Si": 0.61, "share_of_its_oxygens_on_Hf": 0.39}}, "Si_O_Si_bridges": 43, "oxygens_on_one_Si": 10, "O_O_bonds": 0}, "structure_from_the_learned_potentials": {"cell_angstrom": [10.5, 10.5, 29.0], "elements": "O O Si O Si O O O O O Si Si O O O O O O O Si O O Si O O O O O Si O O O O Si O Si O Si O O Si O O O Si O O O Si O Si Si Si Si Si O O O O O O O O O Si Si Si Si O Si O Si Hf O O O Hf Hf O O O O O O Hf Hf O O O O O O O O O O O O O O O Hf Hf O O Hf Hf O O Hf Hf O O O Hf O O Hf Hf Hf O Hf O O O O O Hf O O Hf Hf O Hf O O O O Hf Hf O O Hf Hf O O Sr O Sr O O O O B O O B O Sr B B Sr", "tags": "000100110111100000111011001101010000010101100100101111111100111110000000112212212121222121111221222222112111122221221122112121122211211112121112111111111111111111", "positions_angstrom": [[3.497, 2.172, 6.354], [4.709, 10.22, 8.681], [0.591, 2.062, 8.716], [7.488, 2.583, 9.432], [2.102, 1.363, 6.364], [1.678, 7.81, 5.257], [0.848, 2.105, 10.302], [2.915, 3.565, 11.253], [9.574, 1.588, 8.373], [8.772, 0.449, 10.522], [6.826, 3.988, 9.829], [6.385, 2.827, 14.557], [5.498, 3.78, 10.702], [1.025, 2.388, 5.699], [9.637, 4.157, 6.447], [4.038, 8.484, 5.909], [7.383, 0.137, 8.324], [5.687, 0.768, 6.514], [4.5, 8.172, 11.04], [4.235, 4.534, 11.386], [10.181, 6.099, 10.447], [10.448, 8.305, 8.99], [4.629, 1.022, 9.681], [5.646, 1.883, 13.421], [1.365, 6.654, 7.637], [8.922, 6.267, 8.068], [8.156, 7.331, 10.342], [2.27, 7.772, 9.94], [2.509, 8.99, 6.015], [3.207, 8.336, 13.525], [2.26, 10.498, 5.489], [3.226, 1.077, 10.478], [4.19, 7.248, 8.285], [8.236, 1.189, 9.192], [9.948, 6.637, 5.722], [6.011, 10.142, 7.656], [7.526, 5.428, 6.028], [3.832, 7.253, 9.888], [5.747, 3.474, 6.429], [3.768, 8.294, 15.876], [4.978, 2.168, 6.969], [7.88, 4.721, 10.818], [8.788, 4.412, 16.307], [4.911, 2.234, 8.612], [9.001, 5.64, 6.576], [5.814, 7.753, 13.332], [5.216, 6.1, 6.389], [1.629, 1.094, 7.913], [0.393, 1.94, 13.617], [0.963, 3.523, 8.076], [4.628, 8.518, 12.64], [9.438, 7.101, 9.327], [5.945, 0.67, 12.403], [2.21, 2.136, 11.168], [8.698, 6.024, 11.229], [3.877, 5.741, 10.363], [4.42, 4.899, 12.896], [1.78, 1.796, 12.703], [6.573, 4.87, 8.482], [2.074, 9.091, 7.567], [7.413, 0.009, 12.666], [5.795, 0.984, 10.813], [9.66, 9.108, 12.4], [4.791, 10.121, 12.762], [8.977, 0.001, 12.053], [6.244, 4.941, 6.875], [4.938, 7.596, 6.917], [1.471, 7.997, 8.562], [6.199, 8.6, 7.189], [1.042, 6.544, 6.038], [1.518, 5.007, 5.754], [0.704, 3.779, 6.474], [9.847, 6.624, 19.706], [5.392, 7.854, 18.837], [6.299, 6.404, 21.928], [9.799, 3.881, 21.738], [6.012, 0.209, 19.116], [8.049, 5.289, 22.22], [8.045, 9.168, 23.674], [4.441, 1.494, 20.113], [6.299, 3.88, 21.736], [8.149, 7.294, 18.361], [2.799, 6.403, 21.93], [9.017, 6.173, 12.781], [4.548, 5.29, 22.22], [1.047, 0.041, 22.206], [8.052, 6.729, 23.74], [7.993, 0.148, 19.936], [9.798, 1.16, 21.92], [2.146, 9.864, 14.984], [0.024, 6.12, 15.142], [9.216, 8.544, 16.246], [2.303, 0.869, 16.9], [4.546, 9.169, 23.678], [4.549, 6.728, 23.743], [6.837, 9.966, 17.532], [6.296, 9.132, 21.725], [4.547, 3.915, 23.689], [9.799, 6.406, 21.918], [4.547, 1.473, 23.735], [9.799, 9.135, 21.723], [6.3, 7.878, 23.311], [7.516, 3.232, 17.304], [7.71, 6.345, 15.165], [2.799, 9.13, 21.724], [8.927, 4.725, 14.3], [9.84, 1.649, 19.515], [4.092, 10.151, 18.538], [5.277, 3.652, 15.382], [1.048, 5.289, 22.219], [9.799, 7.877, 23.305], [1.049, 3.915, 23.691], [1.048, 1.472, 23.737], [9.77, 0.586, 17.884], [2.799, 7.878, 23.311], [2.798, 1.156, 21.919], [9.69, 1.175, 12.914], [2.698, 1.293, 18.828], [9.799, 2.622, 23.318], [6.298, 2.622, 23.317], [6.186, 2.054, 18.407], [8.682, 9.465, 17.941], [8.047, 3.915, 23.693], [8.703, 3.019, 18.832], [2.797, 3.879, 21.735], [0.994, 5.521, 20.111], [1.875, 8.69, 18.59], [4.547, 0.04, 22.204], [1.044, 6.728, 23.74], [6.298, 1.156, 21.922], [9.058, 6.573, 16.63], [5.056, 3.362, 19.524], [8.048, 1.473, 23.739], [3.65, 8.173, 17.926], [10.179, 8.64, 19.274], [1.079, 2.589, 19.12], [8.158, 5.631, 20.186], [1.047, 9.168, 23.677], [1.795, 4.785, 18.317], [8.048, 0.043, 22.205], [7.303, 2.063, 15.657], [6.311, 4.666, 18.205], [6.38, 6.285, 19.431], [2.798, 2.622, 23.314], [1.555, 4.56, 16.294], [0.938, 1.388, 15.049], [5.114, 6.065, 14.874], [10.493, 3.488, 13.799], [7.956, 8.467, 14.085], [10.469, 5.91, 17.949], [7.353, 3.796, 13.676], [3.062, 6.24, 17.986], [2.217, 5.773, 14.372], [1.794, 0.511, 15.706], [3.41, 3.271, 18.443], [1.1, 0.044, 19.883], [0.91, 9.289, 19.267], [4.765, 5.274, 20.133], [0.946, 7.264, 12.693], [3.069, 8.853, 14.856], [1.291, 5.498, 15.306], [3.053, 3.447, 14.439]]}, "structure_after_r2SCAN": {"cell_angstrom": [10.5, 10.5, 29.0], "elements": "O O Si O Si O O O O O Si Si O O O O O O O Si O O Si O O O O O Si O O O O Si O Si O Si O O Si O O O Si O O O Si O Si Si Si Si Si O O O O O O O O O Si Si Si Si O Si O Si Hf O O O Hf Hf O O O O O O Hf Hf O O O O O O O O O O O O O O O Hf Hf O O Hf Hf O O Hf Hf O O O Hf O O Hf Hf Hf O Hf O O O O O Hf O O Hf Hf O Hf O O O O Hf Hf O O Hf Hf O O Sr O Sr O O O O B O O B O Sr B B Sr", "tags": "000100110111100000111011001101010000010101100100101111111100111110000000112212212121222121111221222222112111122221221122112121122211211112121112111111111111111111", "positions_angstrom": [[3.497, 2.172, 6.354], [4.709, 10.22, 8.681], [0.591, 2.062, 8.716], [7.474, 2.571, 9.442], [2.102, 1.363, 6.364], [1.678, 7.81, 5.257], [0.853, 2.084, 10.296], [2.889, 3.695, 10.839], [9.574, 1.588, 8.373], [8.784, 0.408, 10.488], [6.811, 3.979, 9.829], [6.418, 2.744, 14.444], [5.503, 3.782, 10.725], [1.025, 2.388, 5.699], [9.637, 4.157, 6.447], [4.038, 8.484, 5.909], [7.383, 0.137, 8.324], [5.687, 0.768, 6.514], [4.509, 8.403, 10.885], [4.206, 4.502, 11.39], [10.154, 6.12, 10.451], [10.448, 8.305, 8.99], [4.641, 1.016, 9.688], [5.563, 1.84, 13.387], [1.365, 6.654, 7.637], [8.922, 6.267, 8.068], [8.118, 7.345, 10.297], [2.268, 7.71, 9.929], [2.509, 8.99, 6.015], [3.218, 8.278, 13.34], [2.26, 10.498, 5.489], [3.258, 1.118, 10.51], [4.19, 7.248, 8.285], [8.236, 1.189, 9.192], [9.948, 6.637, 5.722], [6.011, 10.142, 7.656], [7.526, 5.428, 6.028], [3.863, 7.312, 9.89], [5.747, 3.474, 6.429], [3.692, 8.228, 15.704], [4.978, 2.168, 6.969], [7.888, 4.719, 10.778], [8.642, 4.337, 16.169], [4.911, 2.234, 8.612], [9.001, 5.64, 6.576], [5.77, 7.492, 13.065], [5.216, 6.1, 6.389], [1.629, 1.094, 7.913], [0.481, 2.003, 13.526], [0.963, 3.523, 8.076], [4.661, 8.453, 12.506], [9.429, 7.114, 9.323], [5.988, 0.638, 12.411], [2.251, 2.256, 11.09], [8.651, 6.046, 11.195], [4.078, 5.913, 10.593], [4.228, 4.562, 12.952], [1.907, 2.072, 12.669], [6.573, 4.87, 8.482], [2.074, 9.091, 7.567], [7.506, 0.119, 12.687], [5.806, 0.908, 10.818], [9.608, 9.045, 12.361], [4.988, 9.983, 12.882], [9.033, -0.013, 12.02], [6.244, 4.941, 6.875], [4.938, 7.596, 6.917], [1.471, 7.997, 8.562], [6.199, 8.6, 7.189], [1.042, 6.544, 6.038], [1.518, 5.007, 5.754], [0.704, 3.779, 6.474], [9.64, 6.484, 19.631], [5.216, 7.336, 18.161], [6.075, 5.941, 21.717], [9.575, 3.418, 21.527], [5.868, 0.179, 19.043], [7.825, 4.825, 22.009], [7.821, 8.704, 23.462], [4.128, 1.503, 19.758], [6.075, 3.416, 21.525], [8.009, 7.227, 18.337], [2.575, 5.94, 21.718], [8.926, 6.184, 12.748], [4.324, 4.826, 22.009], [0.823, -0.422, 21.994], [7.828, 6.266, 23.529], [7.784, -0.174, 19.801], [9.574, 0.697, 21.709], [2.129, 9.815, 14.745], [-0.101, 6.11, 15.061], [8.978, 8.462, 16.151], [2.672, 0.874, 16.557], [4.322, 8.705, 23.466], [4.325, 6.265, 23.532], [6.609, 9.832, 17.472], [6.072, 8.669, 21.513], [4.323, 3.452, 23.478], [9.575, 5.943, 21.707], [4.322, 1.01, 23.523], [9.575, 8.672, 21.511], [6.075, 7.415, 23.099], [7.381, 3.084, 17.106], [7.564, 6.269, 15.059], [2.575, 8.666, 21.512], [8.833, 4.678, 14.21], [9.72, 1.52, 19.465], [4.053, 9.728, 18.893], [5.452, 3.586, 15.426], [0.824, 4.826, 22.008], [9.575, 7.413, 23.094], [0.825, 3.452, 23.48], [0.824, 1.009, 23.525], [9.661, 0.37, 17.881], [2.575, 7.415, 23.1], [2.574, 0.692, 21.707], [9.919, 1.108, 12.76], [2.504, 0.98, 18.619], [9.575, 2.159, 23.107], [6.074, 2.158, 23.105], [5.988, 1.922, 18.116], [8.456, 9.317, 17.892], [7.823, 3.451, 23.481], [8.539, 2.774, 18.653], [2.573, 3.416, 21.524], [0.711, 5.216, 19.965], [1.727, 9.33, 17.879], [4.323, -0.424, 21.993], [0.82, 6.264, 23.529], [6.074, 0.693, 21.711], [8.874, 6.499, 16.549], [4.739, 3.269, 19.052], [7.824, 1.01, 23.527], [3.45, 8.085, 17.735], [10.255, 8.398, 18.942], [0.966, 2.354, 18.942], [7.97, 5.385, 19.98], [0.823, 8.704, 23.465], [1.499, 4.628, 18.187], [7.824, -0.421, 21.994], [7.366, 1.904, 15.456], [6.19, 4.528, 18.035], [6.164, 6.085, 19.312], [2.574, 2.158, 23.103], [1.337, 4.472, 16.171], [1.057, 1.408, 14.938], [5.048, 5.992, 14.76], [10.415, 3.486, 13.734], [7.826, 8.414, 13.978], [10.176, 5.689, 17.868], [7.323, 3.702, 13.498], [2.498, 6.337, 18.027], [2.171, 5.804, 14.414], [1.944, 0.48, 15.482], [3.13, 3.202, 17.983], [0.911, -0.128, 19.79], [0.759, 9.325, 18.846], [4.514, 5.064, 19.912], [0.873, 7.232, 12.715], [3.049, 8.794, 14.661], [1.163, 5.481, 15.237], [3.067, 3.293, 14.826]]}, "run_times": ["melt and quench of 2 cells with the learned potential PET-MAD, 64 runs (162 atoms): 2,868 to 6,389 s each on 4 vCPUs (AMD EPYC).", "r²SCAN relaxation, 128 runs (162 atoms): 114 to 1,656 s each on 16 vCPUs (AMD EPYC, Intel Xeon).", "HSE06 single point, 4 runs (162 atoms): 556 to 766 s each on 16 vCPUs (AMD EPYC, Intel Xeon)."]}